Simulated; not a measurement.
{"formula": "Ba4PtTi2O10", "space_group": "Cmce", "property": "Seebeck coefficient against doping and temperature", "of": {"carriers": "holes"}, "method": {"name": "Boltzmann equation at a constant relaxation time, on r²SCAN's bands with spin–orbit coupling", "program": "The DFT code and BoltzTraP2 26.3.1", "known_error": "In our only tests with gaps over 1 eV in r²SCAN, on three oxides and TiCoSb, whose gaps reach 2.2 eV, it fell short of all 14 measured coefficients, typically by a third. Our checks add no k-points between the lines that a note describes, so a value can occasionally be off by several times what they show, above all where many bands cross near an edge, as in a supercell."}, "notes": ["Each mass is that of one parabolic band with as many holes and the same conductivity or Seebeck coefficient.", "The values without an axis are for grains of all orientations side by side.", "While one sign of carrier conducts, the coefficient depends on how the relaxation time changes with energy, and not on its length. The second set of values has scattering in proportion to the density of states, which in doped crystals missed measurements by more, nearly always falling short, and sometimes had the wrong sign.", "The highest power factor is sought among the dopings of 10¹⁷ to 10²¹ per cm³ that give the coefficient the carriers' own sign, and leave the Fermi level within 0.5 eV of the gap.", "Doping only moves the Fermi level in the static crystal's bands, which is crude at 10²¹ per cm³. Phonon drag and polarons are left out, and whether the crystal can be so doped or so heated isn't calculated.", "The remaining notes are on the crystal's structure and ground state.", "In our tests on compounds of Rh, Ir, Pd, Pt or Au with oxygen or a halogen, the gap in r²SCAN was typically 30 to 50% narrower than HSE06's, which may itself be too wide.", "With spin–orbit coupling a gap in r²SCAN is usually too narrow, so it needn't be nearer the real one than the gap without."], "caution": "Some of these results are doubtful; see the notes after them.", "structure": {"cell": {"a": 5.786, "b": 13.403, "c": 13.134}, "sites": [["Ba", "8f", 0, 0.0306, 0.3593], ["Ba", "8f", 0, 0.2346, 0.1049], ["Pt", "4a", 0, 0, 0], ["Ti", "8f", 0, 0.1368, 0.8444], ["O", "8e", 0.25, 0.3767, 0.25], ["O", "8f", 0, 0.0352, 0.151], ["O", "8f", 0, 0.2302, 0.351], ["O", "16g", 0.2251, 0.1095, 0.9615]], "relaxed_in": "r²SCAN", "starting_structure": "a calculated one from the Materials Project"}, "values": {"net_doping_per_cm3": [1e+18, 1e+19, 1e+20, 1e+21], "seebeck_coefficient_microvolt_per_K": {"300 K": [720, 522, 325, 132], "600 K": [758, 559, 360, 155], "900 K": [777, 579, 380, 176]}, "seebeck_coefficient_with_scattering_by_density_of_states_microvolt_per_K": {"300 K": [655, 457, 260, 74], "600 K": [725, 527, 328, 127], "900 K": [758, 560, 361, 161]}, "seebeck_coefficient_by_axis_microvolt_per_K": {"a": {"300 K": [732, 533, 335, 138], "600 K": [761, 563, 364, 157], "900 K": [780, 581, 382, 179]}, "b": {"300 K": [667, 468, 270, 73], "600 K": [722, 523, 324, 118], "900 K": [746, 548, 349, 144]}, "c": {"300 K": [707, 509, 312, 126], "600 K": [758, 559, 360, 158], "900 K": [776, 577, 378, 174]}}, "conductivity_over_relaxation_time_1e18_per_ohm_m_s": {"300 K": [0.0013, 0.013, 0.13, 1.0], "600 K": [0.00065, 0.0064, 0.063, 0.54], "900 K": [0.00043, 0.0043, 0.043, 0.37]}, "conductivity_over_relaxation_time_by_axis_1e18_per_ohm_m_s": {"a": {"300 K": [0.0029, 0.029, 0.28, 2.2], "600 K": [0.0014, 0.014, 0.14, 1.2], "900 K": [0.00098, 0.0098, 0.096, 0.85]}, "b": {"300 K": [0.00039, 0.0038, 0.036, 0.21], "600 K": [0.00013, 0.0013, 0.012, 0.093], "900 K": [7.4e-05, 0.00074, 0.0072, 0.058]}, "c": {"300 K": [0.00079, 0.0079, 0.076, 0.54], "600 K": [0.00036, 0.0036, 0.036, 0.3], "900 K": [0.00024, 0.0024, 0.024, 0.21]}}, "fermi_level_below_the_valence_band_top_eV": {"300 K": [-0.17, -0.11, -0.05, 0.02], "600 K": [-0.39, -0.28, -0.16, -0.03], "900 K": [-0.62, -0.45, -0.27, -0.08]}, "conductivity_mass_in_electron_masses": {"300 K": [21, 21, 22, 28], "600 K": [44, 44, 44, 52], "900 K": [65, 65, 66, 76]}, "seebeck_mass_in_electron_masses": {"300 K": [5.8, 5.8, 5.8, 5.1], "600 K": [3.9, 3.9, 3.8, 3.2], "900 K": [3.0, 3.0, 3.0, 2.6]}, "highest_power_factor_over_relaxation_time_1e10_W_per_m_K2_s": {"300 K": 2.1, "600 K": 1.4, "900 K": 1.2}, "doping_at_that_power_factor_per_cm3": {"300 K": 5e+20, "600 K": 6e+20, "900 K": 7e+20}, "seebeck_coefficient_at_that_power_factor_microvolt_per_K": {"300 K": 196, "600 K": 205, "900 K": 204}, "gap_of_these_bands_eV": 2.32}, "ground_state": {"method": "r²SCAN", "program": "dft", "energy_above_hull_meV_per_atom": 0, "magnetic_order": "none"}, "notes_on_the_results": {"notes": ["The holes are so heavy that they may hop rather than move in bands, which the calculation assumes.", "The bands have a gap of 2.32 eV, against a gap of 2.43 eV without spin–orbit coupling.", "The sums count the calculated bands' states within 1.2 eV of the band edges, with BoltzTraP2's limit on the Fermi function's argument (fd._FD_XMAX) set to 60. For the second set, our script finds the mean squared velocity at each energy in bins of 0.005 meV, on up to eight randomly shifted k-meshes.", "BoltzTraP2 interpolated the bands from 261 k-points that symmetry leaves distinct, and misses further points near the edges by about 1 meV. The crystal's lattice planes lie up to 13.1 Å apart, so each k-point near a band edge was put on a line of 16 across the zone, at right angles to those planes. As a check, the sums were repeated with lines of half as many, and with a Fourier series that is smoother from one line to the next, each time with other random shifts. That changes the given tables of Seebeck coefficients and conductivities by 5% or less, with a coefficient's size taken as at least 86 μV/K and at most 500.", "The remaining notes are on the crystal's structure and ground state.", "The ground state's band edges weren't searched for again with spin–orbit coupling, so its gap with that may be too wide."]}, "run_times": {"this_property": ["r²SCAN+SOC single point with band energies, 2 runs (34 atoms, 16 k-points): 37 s (bands at 23 k-points) and 1.9 min (bands at 68 k-points) on 16 vCPUs (AMD EPYC).", "r²SCAN+SOC single point with band energies, 2 runs (34 atoms, 16 k-points, bands at 102 k-points): 91 s to 6.8 min each on 16 vCPUs (Intel Xeon).", "BoltzTraP2, band interpolation and Boltzmann transport, 3 runs (34 atoms, 19 bands): from 11 s (145 irreducible k-points) to 17 s (261 irreducible k-points) on 4 vCPUs (AMD EPYC), summing to 43 s.", "Together these used 2.9 vCPU-hours."]}}